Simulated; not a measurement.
{"formula": "LaPtSbO6", "space_group": "P312", "property": "dielectric response", "method": {"name": "r²SCAN perturbation theory, at 0 K", "program": "dft", "known_error": "In our tests against measurements, in r²SCAN, electronic permittivities under 5, in transition metals' compounds, were typically 10% off (4 crystals), and static ones under 20 were 4% off (85, mostly measured at room temperature)."}, "notes": ["The indices and the reflectance, at normal incidence, hold well below the gap and above the vibrations, and the polarisability is by Clausius and Mossotti's relation. A single permittivity is a mean over directions, and the single index and the reflectance follow from the mean electronic permittivity. The principal indices are listed lowest first, and the birefringence is their spread.", "Tensors have x along a and y in the plane of a and b, and a Born tensor is that of the atom at its site's listed position, with a row for each direction of the field.", "The listed frequencies are harmonic, at Γ and transverse, with each degenerate set given once. Stability away from Γ wasn't calculated.", "The static permittivity is for a cell that keeps its shape, so it leaves out any part from a piezoelectric strain.", "The values leave out spin–orbit coupling.", "The remaining notes are on the crystal's structure and ground state.", "In our tests on compounds of Rh, Ir, Pd, Pt or Au with oxygen or a halogen, the gap in r²SCAN was typically 30 to 50% narrower than HSE06's, which may itself be too wide."], "values": {"static_permittivity": 13.2, "electronic_permittivity": 4.53, "ionic_permittivity": 8.72, "refractive_index": 2.13, "principal_refractive_indices": [1.984, 2.196, 2.196], "birefringence": 0.212, "reflectance_below_the_gap": 0.13, "electronic_polarisability_Å3_per_formula_unit": 16.2, "static_permittivity_tensor": [[13.7, 0, 0], [0, 13.7, 0], [0, 0, 12.3]], "electronic_permittivity_tensor": [[4.82, 0, 0], [0, 4.82, 0], [0, 0, 3.94]], "born_charges_e": [{"site": "La", "mean": 4.71, "tensor": [[4.26, 0, 0], [0, 4.26, 0], [0, 0, 5.62]]}, {"site": "Pt", "mean": 2.61, "tensor": [[3.01, 0, 0], [0, 3.01, 0], [0, 0, 1.81]]}, {"site": "Sb", "mean": 4.52, "tensor": [[5.35, 0, 0], [0, 5.35, 0], [0, 0, 2.87]]}, {"site": "O", "mean": -1.97, "tensor": [[-1.85, 0.39, -0.86], [0.18, -2.35, 0.29], [-0.92, 0.19, -1.72]]}], "infrared_active_frequencies_cm-1": [119, 122, 181, 228, 249, 282, 305, 497, 522, 532, 564, 592, 624], "permittivity_that_each_adds": [3.35, 1.96, 0.05, 0.09, 0.2, 0.32, 0.25, 1.19, 0.67, 0.05, 0.54, 0.01, 0.04], "other_optical_frequencies_cm-1": [332, 591, 678], "highest_polar_longitudinal_frequency_cm-1": 685}, "structure": {"cell": {"a": 5.274, "c": 5.214}, "sites": [["La", "1a", 0, 0, 0], ["Pt", "1d", "1/3", "2/3", 0.5], ["Sb", "1f", "2/3", "1/3", 0.5], ["O", "6l", 0.3657, 0.0026, 0.2899]], "relaxed_in": "r²SCAN", "starting_structure": "a calculated one, made by putting other elements into a structure from the Materials Project or the Crystallography Open Database and relaxing it with the learned potential PET-OMat"}, "ground_state": {"method": "r²SCAN", "program": "dft", "energy_above_hull_meV_per_atom": 0, "magnetic_order": "none"}, "notes_on_the_results": {"notes": ["Of the 8.72 that the ions add to the mean permittivity, 3.35 comes from the vibration at 119 cm⁻¹ (kinetic energy 74% La and 14% Pt), 1.96 from that at 122 cm⁻¹ (53% La, 26% Pt and 19% O) and 1.19 from that at 497 cm⁻¹ (90% O). The polar vibrations' mean frequency, weighted by what each adds and taken over inverse squares, is 150 cm⁻¹.", "The lowest optical vibration's kinetic energy is 74% La and 14% Pt, and the highest one's 100% O."]}, "run_times": {"this_property": ["r²SCAN DFPT Γ-point phonons, permittivity and Born charges with their ground state (9 atoms, 5×5×5 k-mesh, further k-points of its own for the field's response): 17 s on 16 vCPUs (AMD EPYC)."]}}